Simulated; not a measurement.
{"formula": "Sc2MgHf", "space_group": "R3m", "property": "orbital make-up of the electronic states", "method": {"name": "r²SCAN, with Löwdin's projections of the states", "program": "our DFT code", "known_error": "In our tests on 61 crystals, our DFT code and VASP agreed within 0.05 eV on a centre and 1 point on a share nine times in ten, but another choice of orbitals often changes a share by 10 to 60% of itself, and typically moves a centre by 0.1 eV, or by 0.3 for an early metal's d and 0.7 for a metal's p."}, "notes": ["Our DFT code projects the states on free atoms' orbitals, made orthogonal by Löwdin's method, and our own script averages over energy, so counts and shares are approximate.", "A shell's centre is the mean energy of the middle 80% of its filled states, over all its element's atoms, and its marks are the means around their 10% and 90% points. Its count includes its share of the bonds, so a formally empty shell has one too.", "Energies are from the Fermi level, and states are counted down to −17 eV. A shell may have gaps between its marks, so its centre is a mean and needn't be a level. Weight in a distant band can pull a mark far out, and the centre too.", "Densities of states are of both spins, and are converged to about 5%, except beside narrow peaks and in dips. Those at the Fermi level are averaged over about 0.1 eV, so beside a steep edge they take in its tail.", "The rest of the states lies in shells that aren't named, such as most elements' outer s, or in no orbital, as between the atoms. Most metals' empty p shells aren't projected on, so their neighbours' counts and shares take in part of that weight.", "The d shell of Sc is wide enough to take in part of the neighbours' states, so its weight in the filled states and at the Fermi level can be too high.", "These states are calculated without spin–orbit coupling, which would split Hf 5d."], "caution": "The crystal's structure or ground state is in some doubt; see the notes after the results.", "structure": {"cell": {"a": 3.222, "c": 31.744}, "sites": [["Sc", "3a", 0, 0, 0], ["Sc", "3a", 0, 0, 0.1741], ["Mg", "3a", 0, 0, 0.4207], ["Hf", "3a", 0, 0, 0.5866]], "relaxed_in": "r²SCAN", "starting_structure": "a calculated one from the Alexandria database"}, "values": {"filled_shells": {"Sc 3d": {"electrons_per_atom": 1.9, "centre_eV": -0.97, "lower_mark_eV": -2.5, "upper_mark_eV": -0.2}, "Hf 5d": {"electrons_per_atom": 3.1, "centre_eV": -1.25, "lower_mark_eV": -2.6, "upper_mark_eV": -0.3}}, "states_at_the_fermi_level_per_eV_per_atom": 0.99, "mean_states_per_eV_per_atom_in_ranges_from_the_fermi_level": {"−1.5 to 0 eV": 1.01, "−0.3 to 0 eV": 1.1, "0 to 0.3 eV": 1.0, "0 to 1.5 eV": 1.17}, "shares_at_the_fermi_level_percent": {"Sc 3d": 55, "Hf 5d": 22, "the rest": 23}, "states_at_the_fermi_level_per_eV_per_atom_of_its_element": {"Sc 3d": 1.09, "Hf 5d": 0.88}}, "ground_state": {"method": "r²SCAN", "program": "our DFT code", "energy_above_hull_meV_per_atom": 69, "magnetic_order": "antiferromagnetic", "kind_of_order_is_decided_in_this_method": false}, "notes_on_the_results": {"notes": ["Within 1.5 eV of the Fermi level the density of states, per eV and atom and averaged over about 0.1 eV, is highest (1.35) at +1.05 eV. Within 1.5 eV of the Fermi level it is lowest (0.68) at the lower end of that range.", "The remaining notes are on the crystal's structure and ground state.", "Another structure of this formula, one from OQMD in space group P4/mmm, lies 65 meV per atom below the crystal.", "The magnetic order is undecided, since the lowest states are too close to rank with confidence. DFT often gives a metal weak moments that the real one lacks, so this one's may not be real."]}, "run_times": {"this_property": ["Our DFT code, r²SCAN single point with density of states (8 atoms, 13×13×13 k-mesh, 23×23×23 k-mesh for the density of states, spin-polarised): 5.9 min on 16 vCPUs (Intel Xeon)."]}}